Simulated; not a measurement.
{"formula": "AgSb2F11", "space_group": "I4/mcm", "property": "Bader charges", "method": {"name": "r²SCAN, with Bader's analysis of the density", "program": "our DFT code", "known_error": "In our tests on over 100 crystals, our DFT code's and VASP's mean charges of an element differed by 0.01 e in the median, and by about 0.3 e at most, in perchlorates, where our DFT code's match a calculation with all the electrons."}, "notes": ["A Bader charge is not an oxidation state: in a salt it's usually smaller, and in an alloy it also counts how the atoms share the space.", "Our own script averages the atoms' charges, and gives any maximum of the density on a bond between two like atoms of a non-metal or metalloid to those atoms.", "The values leave out spin–orbit coupling.", "The remaining notes are on the crystal's structure and ground state.", "r²SCAN puts Cu's and Ag's filled d levels too high, so such a compound's gap is typically 1 to 2 eV too narrow, and can close.", "With spin–orbit coupling a gap in r²SCAN is usually too narrow, so it needn't be nearer the real one than the gap without."], "values": {"mean_charges_e": {"Ag": 0.91, "Sb": 3.39, "F": -0.7}, "mean_basin_volumes_Å3": {"Ag": 20.5, "Sb": 8.3, "F": 15.1}}, "structure": {"cell": {"a": 9.122, "c": 10.527}, "sites": [["Ag", "4a", 0, 0, 0.25], ["Sb", "8h", 0.1594, 0.6594, 0], ["F", "4d", 0, 0.5, 0], ["F", "8h", 0.3032, 0.8032, 0], ["F", "32m", 0.0519, 0.2428, 0.3728]], "relaxed_in": "r²SCAN", "starting_structure": "a calculated one from the Alexandria database"}, "ground_state": {"method": "r²SCAN", "program": "our DFT code", "energy_above_hull_meV_per_atom": 18, "magnetic_order": "none"}, "notes_on_the_results": {"notes": ["The basins leave out 7% of the cell, where the density is under 0.001 electrons per bohr³."]}, "run_times": {"this_property": ["Our DFT code, r²SCAN single point with Bader charges (28 atoms, 5×5×5 k-mesh): 12 s on 16 vCPUs (AMD EPYC)."]}}